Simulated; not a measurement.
{"property": "hyperfine couplings of a paramagnetic defect, as ESR and ENDOR would see them", "host": "silicon", "formula": "Si", "defect": "C on a site of Si next to an interstitial N", "symbol": "C_Si–N_i", "charge": 0, "spin_S": "1/2", "method": "Every coupling is calculated by DFT, and not measured, in the plane-wave PAW program VASP 6.6.1 (a patched build), with the tensors as in Szász, Hornos, Marsman and Gali (Phys. Rev. B 88, 075202). Each is under its method's name: the screened hybrid HSE06; DD-PBE0, an unscreened hybrid with a share of 1/ε∞ = 0.089 of exact exchange (with ε∞ from HSE06 in our DFT code); the meta-GGA r²SCAN; or the GGA PBEsol. With less exact exchange a trapped carrier tends to spread further. The cell has 216 sites, on r²SCAN's lattice from our DFT code, with the Γ point alone, a cutoff of 400 eV and the PAW files C, N and Si_GW. The starting structure and the spin came from an earlier search over sites, shapes and spins, in r²SCAN and HSE06 in our DFT code. HSE06 relaxed it at that spin, aiming at forces under 0.05 eV/Å. Each method was then made self-consistent at that one structure and spin, from HSE06's orbitals. To show the one k-point's error, which is probably smaller in the hybrids, PBEsol was also run on a 2×2×2 Monkhorst–Pack mesh. The contact term includes VASP's perturbative term for the core's polarisation at C and N, which VASP finds with a GGA's potential in every method. It leaves out the frozen core's polarisation at Si. The calculation is scalar-relativistic, with no spin–orbit coupling, and so has no g shift and no orbital term. It has no vibrations either. Nuclear spins, moments and abundances are from EasySpin's table, after Stone (IAEA INDC(NDS)-0658 and 0650).", "lab_check": "For nuclei other than transition-metal guests' own, the method passed its check against 73 measured couplings of 45 centres: HSE06's median error in a coupling's size was 7%, with 65 within 30%. DD-PBE0's was 7%, r²SCAN's 10% and PBEsol's 19%. HSE06's median error in 16 measured quadrupole couplings' sizes was 8%, and 58 of 71 centres had the point group of their source's model. Signs weren't checked, and many of the measured values were read from abstracts or from others' tables. Another 8 measured centres have no finished calculation.", "known_error": "In tests in HSE06 on a few centres, the largest coupling of the atom with the most spin changed by up to 7% in a cell twice as large (5 centres, in SiC, AlN, Si₃N₄ and HfO₂), by up to 3% with a higher cutoff and finer grids (9 centres), and by under 1% when relaxed further (10). In the first two of those tests, weaker couplings changed by up to 11% and 6%. All of those were at the Γ point. For five more centres in smaller cells of InGaZnO₄, In₂O₃ and ZnO, three of them at a mean-value point, the higher cutoff and finer grids changed none by over 4%. In narrower gaps the spin reaches further, and the errors are larger: for Se⁺ in Si, in PBEsol, 512 sites on a mesh changed the nearest Si's coupling by about 20%, and a weaker one by over a factor of two. Each PAW file was tested on a few small radicals or free ions, against all-electron X2C in PySCF in the same functional, with the coupling's operator by our own code. Each isotope below has VASP's error in a for the worst test with s-like spin, and for the worst with pure p or d spin, whose a comes from polarisation alone, where there was such a test. Those errors are percentages of the all-electron HSE06 value, and a positive one lies on the side away from zero. With p or d spin, much of r²SCAN's and PBEsol's difference from HSE06 in a is this error in the core's treatment, so b and the atoms' spins compare the functionals more fairly. The field gradients weren't tested in that way. Quadrupole couplings of B, Zn, Ga, Ge and In may be somewhat off. Searching 61 defects again, with three times the random moves, found a lower state at 7 of their 183 stable charges (4%).", "definitions": "Couplings are for H = S·A·I, with the state's whole spin S, and include the sign of the isotope's magnetic moment. The isotropic part a is the contact term. The axial part b is half of the dipolar principal value of largest size, so an axial tensor has a + 2b along its axis and a − b across it. At g = 2, 28.0 MHz splits a line by 1 mT. Vzz is the electric field gradient's principal value of largest size, and η is |Vxx − Vyy|/|Vzz|. In the methods other than HSE06, b and Vzz are from the principal values whose axes lie nearest to HSE06's. An atom's spin is the net spin, in electrons, of all the space that is nearer to it than to any other atom, so a vacancy's is shared among its neighbours. The parts by angular momentum are those within its PAW sphere, which misses much of a diffuse orbital and can take in some of a neighbour's. Places are in Å from the defect's middle. They and the axes are in the Cartesian frame of the primitive cell below. A small v is a vacancy.", "structure_in_HSE06": {"in_words": "One C lies on a 4-fold site of Si, with 4 Si at 1.91 to 2.01 Å. One N lies 0.93 Å from a 4-fold site of Si, with 3 Si at 1.73 to 1.79 Å. Those two atoms are 3.09 Å apart.", "atoms_as_element_x_y_z_spin": ["C 1.24 0.65 -0.66 0.03", "N -1.24 -0.65 0.66 0.02", "Si 0.46 -0.34 0.77 0.42", "Si -1.85 -1.94 -0.41 0.02", "Si -1.89 0.40 1.95 0.02", "Si 2.31 -0.56 -1.80 0.02", "Si 2.31 1.80 0.56 0.02", "Si -0.07 1.73 -1.74 0.01", "Si 1.24 -2.13 2.11 0.04", "Si -3.11 -0.76 -1.96 0.01", "Si -3.13 1.97 0.75 0.01"]}, "spin_on_all_atoms_by_element": {"HSE06": {"C": 0.03, "N": 0.02, "Si": 0.94}, "DD-PBE0": {"C": 0.03, "N": 0.02, "Si": 0.95}, "r²SCAN": {"C": 0.03, "N": 0.02, "Si": 0.95}, "PBEsol": {"C": 0.03, "N": 0.01, "Si": 0.95}, "PBEsol on the mesh": {"C": 0.03, "N": 0.02, "Si": 0.95}}, "isotopes": {"¹³C": {"I": "1/2", "γ/2π_MHz/T": 10.708, "natural_abundance_percent": 1.07, "tests_on_radicals": {"with s-like spin": {"all_electron_a_in_HSE06_MHz": 288, "VASP's_error_percent": {"HSE06": 1, "r²SCAN": 9, "PBEsol": 5}}, "with pure p spin": {"all_electron_a_in_HSE06_MHz": 83.2, "VASP's_error_percent": {"HSE06": 5, "r²SCAN": 40, "PBEsol": 19}}, "VASP's_error_in_b_in_HSE06_percent": 3}}, "¹⁴N": {"I": "1", "γ/2π_MHz/T": 3.078, "Q_barn": 0.02044, "natural_abundance_percent": 99.632, "tests_on_radicals": {"with s-like spin": {"all_electron_a_in_HSE06_MHz": 127, "VASP's_error_percent": {"HSE06": 2, "r²SCAN": 13, "PBEsol": 5}}, "with pure p spin": {"all_electron_a_in_HSE06_MHz": 26.2, "VASP's_error_percent": {"HSE06": 6, "r²SCAN": 67, "PBEsol": 22}}, "VASP's_error_in_b_in_HSE06_percent": 3}}, "²⁹Si": {"I": "1/2", "γ/2π_MHz/T": -8.465, "natural_abundance_percent": 4.6832, "tests_on_radicals": {"with s-like spin": {"all_electron_a_in_HSE06_MHz": -416, "VASP's_error_percent": {"HSE06": 1, "r²SCAN": -5, "PBEsol": 2}}, "with pure p spin": {"all_electron_a_in_HSE06_MHz": -145, "VASP's_error_percent": {"HSE06": 3, "r²SCAN": -15, "PBEsol": 8}}, "VASP's_error_in_b_in_HSE06_percent": -1}}}, "about_the_shells": "No symmetry was imposed on the runs. The approximate point group has those of the crystal's operations that keep the nearby atoms within 0.07 Å (0.2 Å in a flexible network, if its bonds match), and the main spins and their couplings within 15%, in HSE06 or on a mesh if one was run. Spins and tensors are averaged over it, since the supercell and its k-point often have less symmetry than the defect. Where they split like nuclei by more than that, the group found is too low. A shell is the nuclei of one element that lie about as far from the defect's middle and whose principal values match within about 5% of the largest, by symmetry or by chance. Its values are their mean, and its place, neighbours and axis are those of one of them. Only the defect's own atoms, those with the most spin and the most strongly coupled are given, and none that lies nearly as close to the defect's image in the next cell. The values are for one frozen structure, whose spin can be gathered on fewer atoms than ESR finds. A real centre that hops or tunnels between like distortions shows their average, and one on another of the host's sites may differ.", "approximate_point_group": "C1", "shells": [{"nucleus": "¹³C", "count": 1, "role": "the defect's own", "place_Å": "1.24 0.65 -0.66", "from_the_nearest_atom_with_the_most_spin_Å": 1.91, "neighbours": "4 Si at 1.91 to 2.01 Å", "spin_on_each_atom": {"HSE06": 0.034, "DD-PBE0": 0.032, "r²SCAN": 0.032, "PBEsol": 0.03, "PBEsol on the mesh": 0.033}, "spin_in_its_sphere_in_HSE06": {"s": 0.004, "p": 0.009}, "isotropic_a_MHz": {"HSE06": 31.7, "DD-PBE0": 29.8, "r²SCAN": 37.5, "PBEsol": 24.8, "PBEsol on the mesh": 25.8}, "core's_part_of_a_in_HSE06_MHz": -1.09, "axial_b_MHz": {"HSE06": 2.51, "DD-PBE0": 2.35, "r²SCAN": 2.49, "PBEsol": 2.05, "PBEsol on the mesh": 2.36}, "principal_values_in_HSE06_MHz": [36.7, 29.4, 28.9], "axis_of_b_in_HSE06": "-0.16 0.22 0.96"}, {"nucleus": "¹⁴N", "count": 1, "role": "the defect's own", "place_Å": "-1.24 -0.65 0.66", "from_the_nearest_atom_with_the_most_spin_Å": 1.73, "neighbours": "3 Si at 1.73 to 1.79 Å", "spin_on_each_atom": {"HSE06": 0.021, "DD-PBE0": 0.019, "r²SCAN": 0.022, "PBEsol": 0.015, "PBEsol on the mesh": 0.021}, "spin_in_its_sphere_in_HSE06": {"s": 0.002, "p": 0.008}, "isotropic_a_MHz": {"HSE06": 6.36, "DD-PBE0": 5.77, "r²SCAN": 8.24, "PBEsol": 4.25, "PBEsol on the mesh": 5.84}, "core's_part_of_a_in_HSE06_MHz": -0.54, "axial_b_MHz": {"HSE06": 1.01, "DD-PBE0": 0.86, "r²SCAN": 0.91, "PBEsol": 0.61, "PBEsol on the mesh": 0.92}, "principal_values_in_HSE06_MHz": [8.38, 5.58, 5.13], "axis_of_b_in_HSE06": "0.10 0.87 0.47", "quadrupole_coupling_eQVzz/h_MHz": {"HSE06": -2.52, "DD-PBE0": -2.42, "r²SCAN": -2.42, "PBEsol": -2.21, "PBEsol on the mesh": -2.3}, "η_in_HSE06": 0.69}, {"nucleus": "²⁹Si", "count": 1, "role": "the one with the most spin in HSE06", "place_Å": "0.46 -0.34 0.77", "neighbours": "1 N at 1.73 Å, 1 C at 1.91 Å and 1 Si at 2.37 Å", "spin_on_each_atom": {"HSE06": 0.422, "DD-PBE0": 0.379, "r²SCAN": 0.409, "PBEsol": 0.305, "PBEsol on the mesh": 0.345}, "spin_in_its_sphere_in_HSE06": {"s": 0.029, "p": 0.142, "d": 0.005}, "isotropic_a_MHz": {"HSE06": -243, "DD-PBE0": -206, "r²SCAN": -270, "PBEsol": -164, "PBEsol on the mesh": -197}, "axial_b_MHz": {"HSE06": -48.5, "DD-PBE0": -44.1, "r²SCAN": -47.4, "PBEsol": -35.7, "PBEsol on the mesh": -40.0}, "principal_values_in_HSE06_MHz": [-340, -195, -194], "axis_of_b_in_HSE06": "-0.01 0.74 0.67"}, {"nucleus": "²⁹Si", "count": 1, "place_Å": "-0.36 1.74 3.30", "from_the_nearest_atom_with_the_most_spin_Å": 3.37, "neighbours": "4 Si at 2.36 to 2.45 Å", "spin_on_each_atom": {"HSE06": 0.043, "DD-PBE0": 0.042, "r²SCAN": 0.038, "PBEsol": 0.04, "PBEsol on the mesh": 0.046}, "spin_in_its_sphere_in_HSE06": {"s": 0.008, "p": -0.001, "d": 0.005}, "isotropic_a_MHz": {"HSE06": -71.7, "DD-PBE0": -68.8, "r²SCAN": -72.6, "PBEsol": -61.6, "PBEsol on the mesh": -67.9}, "axial_b_MHz": {"HSE06": 2.86, "DD-PBE0": 2.29, "r²SCAN": 3.4, "PBEsol": 1.4, "PBEsol on the mesh": 1.54}, "principal_values_in_HSE06_MHz": [-76.6, -72.6, -66.0], "axis_of_b_in_HSE06": "-0.48 0.60 0.64"}, {"nucleus": "²⁹Si", "count": 1, "place_Å": "-1.66 3.20 4.77", "from_the_nearest_atom_with_the_most_spin_Å": 5.74, "neighbours": "4 Si at 2.36 to 2.44 Å", "spin_on_each_atom": {"HSE06": 0.045, "DD-PBE0": 0.044, "r²SCAN": 0.048, "PBEsol": 0.041, "PBEsol on the mesh": 0.044}, "spin_in_its_sphere_in_HSE06": {"s": 0.007, "p": 0.016}, "isotropic_a_MHz": {"HSE06": -65.5, "DD-PBE0": -63.2, "r²SCAN": -69.2, "PBEsol": -59.3, "PBEsol on the mesh": -67.9}, "axial_b_MHz": {"HSE06": -4.99, "DD-PBE0": -4.8, "r²SCAN": -5.14, "PBEsol": -4.4, "PBEsol on the mesh": -4.61}, "principal_values_in_HSE06_MHz": [-75.4, -60.8, -60.2], "axis_of_b_in_HSE06": "0.58 -0.58 -0.56"}, {"nucleus": "²⁹Si", "count": 1, "place_Å": "-1.85 -1.94 -0.41", "from_the_nearest_atom_with_the_most_spin_Å": 3.05, "neighbours": "1 N at 1.79 Å and 3 Si at 2.33 to 2.45 Å", "spin_on_each_atom": {"HSE06": 0.015, "DD-PBE0": 0.016, "r²SCAN": 0.017, "PBEsol": 0.016, "PBEsol on the mesh": 0.015}, "spin_in_its_sphere_in_HSE06": {"s": 0.006, "p": 0.005, "d": 0.001}, "isotropic_a_MHz": {"HSE06": -52.6, "DD-PBE0": -55.1, "r²SCAN": -56.3, "PBEsol": -56.8, "PBEsol on the mesh": -52.5}, "axial_b_MHz": {"HSE06": -1.74, "DD-PBE0": -1.65, "r²SCAN": -1.68, "PBEsol": -1.43, "PBEsol on the mesh": -1.61}, "principal_values_in_HSE06_MHz": [-56.1, -51.3, -50.5], "axis_of_b_in_HSE06": "0.68 0.50 0.54"}, {"nucleus": "²⁹Si", "count": 1, "place_Å": "1.24 -2.13 2.11", "from_the_nearest_atom_with_the_most_spin_Å": 2.37, "neighbours": "4 Si at 2.32 to 2.41 Å", "spin_on_each_atom": {"HSE06": 0.044, "DD-PBE0": 0.043, "r²SCAN": 0.038, "PBEsol": 0.041, "PBEsol on the mesh": 0.044}, "spin_in_its_sphere_in_HSE06": {"s": 0.005, "p": 0.007, "d": 0.004}, "isotropic_a_MHz": {"HSE06": -45.0, "DD-PBE0": -43.1, "r²SCAN": -46.0, "PBEsol": -38.4, "PBEsol on the mesh": -39.4}, "axial_b_MHz": {"HSE06": -3.26, "DD-PBE0": -3.29, "r²SCAN": -2.74, "PBEsol": -3.09, "PBEsol on the mesh": -3.21}, "principal_values_in_HSE06_MHz": [-51.5, -42.5, -41.0], "axis_of_b_in_HSE06": "-0.46 0.74 -0.49"}, {"nucleus": "²⁹Si", "count": 1, "place_Å": "3.76 3.27 -0.61", "from_the_nearest_atom_with_the_most_spin_Å": 5.09, "neighbours": "4 Si at 2.35 to 2.37 Å", "spin_on_each_atom": {"HSE06": 0.019, "DD-PBE0": 0.018, "r²SCAN": 0.019, "PBEsol": 0.017, "PBEsol on the mesh": 0.018}, "spin_in_its_sphere_in_HSE06": {"s": 0.004, "p": 0.006}, "isotropic_a_MHz": {"HSE06": -34.1, "DD-PBE0": -35.1, "r²SCAN": -35.8, "PBEsol": -36.6, "PBEsol on the mesh": -32.9}, "axial_b_MHz": {"HSE06": -2.03, "DD-PBE0": -1.87, "r²SCAN": -1.95, "PBEsol": -1.55, "PBEsol on the mesh": -1.92}, "principal_values_in_HSE06_MHz": [-38.2, -32.2, -32.0], "axis_of_b_in_HSE06": "0.54 0.63 -0.55"}], "agreement_between_methods": {"about": "Each is against HSE06. The overlap is 1 − Σ|s − s′|/Σ(|s| + |s′|) over all atoms, and is 1 where their spins are the same. The counts and the mean are over the shells above that have a principal value of 5 MHz or more in HSE06, and the mean is of the changes' sizes, in the principal value whose axis lies nearest to that of HSE06's largest.", "DD-PBE0": {"overlap_of_the_atoms'_spins": 0.95, "shells_with_the_same_sign_of_a": "8 of 8", "same_strongest_shell": true, "mean_change_in_the_largest_principal_value_percent": 6}, "r²SCAN": {"overlap_of_the_atoms'_spins": 0.97, "shells_with_the_same_sign_of_a": "8 of 8", "same_strongest_shell": true, "mean_change_in_the_largest_principal_value_percent": 8}, "PBEsol": {"overlap_of_the_atoms'_spins": 0.86, "shells_with_the_same_sign_of_a": "8 of 8", "same_strongest_shell": true, "mean_change_in_the_largest_principal_value_percent": 17}}, "host_crystal": {"space_group": "Fd-3m", "primitive_cell_Å": ["0.0000 2.7221 -2.7221", "-2.7221 -2.7221 0.0000", "0.0000 2.7221 2.7221"], "supercell_matrix": [[-3, -6, -3], [-3, 0, 3], [-3, 0, -3]], "nearest_image_Å": 16.3}, "run_times": ["a rough start in PBEsol or PBEsol+U, an HSE06 relaxation, and the couplings in HSE06 and then in the three other methods, and in PBEsol on a mesh, in VASP (217 atoms): 7,120 s on 32 vCPUs (AMD EPYC)."]}